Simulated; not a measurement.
{"series": "Loss of thf from MCl5(thf) as a neutral molecule, in the gas", "what_changes": "the central atom, M", "about": "These values are gathered from the members' own records, and the series may have further members that aren't given here. A pair of members is compared in the methods that have both. The methods disagree on it if two put it in opposite orders, each by more than any stated margin, and it's otherwise too close to tell if one is within that margin. Signs are counted likewise. A percentage is null where the mean size is within the margin. Agreement between methods doesn't show that they're right.", "quantities": [{"quantity": "the reaction's enthalpy at 298 K, in kJ/mol", "methods_and_checks": ["Single points, in Gaussian bases, on PBE0-D3(BJ) structures, with shared vibrational and spin–orbit terms. CCSD(T) is in a triple-zeta basis, with MP2's correction to quadruple zeta. A member may never have been made. The check that follows covers only the members that are marked as within it. On 25 measured binding enthalpies of neutral ligands (mostly CO on transition metals, and amines and ethers on group 13), ωB97M-V is off by a mean of 13 kJ/mol (12%), and misses the marks that were set beforehand."], "members": [{"member": "NbCl5(thf)", "ωB97M-V": 95.9, "PBE0-D3(BJ)": 86.5, "r²SCAN-D4": 88.6, "ωB97M(2)": 99.9, "CCSD(T)": 99.2}, {"member": "TaCl5(thf)", "ωB97M-V": 106.4, "PBE0-D3(BJ)": 95.6, "r²SCAN-D4": 96.7, "ωB97M(2)": 110.3, "CCSD(T)": 109.1}, {"member": "MoCl5(thf)", "note": "It's within the check.", "ωB97M-V": 82.2, "PBE0-D3(BJ)": 78.2, "r²SCAN-D4": 83.5, "ωB97M(2)": 88.8, "CCSD(T)": 85.6}, {"member": "WCl5(thf)", "note": "It's within the check. WCl5 has a degenerate ground state, whose spin–orbit lowering (about 13 kJ/mol to first order) is treated only roughly, and may be missed in part or wholly. Every method shares that error.", "ωB97M-V": 99.6, "PBE0-D3(BJ)": 92.9, "r²SCAN-D4": 96.3, "ωB97M(2)": 104.4, "CCSD(T)": 100.9}], "agreement": {"margin": 4.0, "all methods": {"on_each_member's_sign": {"agree": 4, "disagree": 0}, "on_each_pair's_order": {"agree": 4, "disagree": 0, "too_close_to_tell": 2}}, "PBE0-D3(BJ) against ωB97M-V": {"on_each_member's_sign": {"agree": 4, "disagree": 0}, "on_each_pair's_order": {"agree": 4, "disagree": 0, "too_close_to_tell": 2}, "mean_difference": -7.73, "mean_absolute_difference_as_percent_of_the_mean_size": 8.0, "mean_absolute_difference_in_changes_between_members_as_percent_of_their_mean_size": 30.3}, "r²SCAN-D4 against ωB97M-V": {"on_each_member's_sign": {"agree": 4, "disagree": 0}, "on_each_pair's_order": {"agree": 4, "disagree": 0, "too_close_to_tell": 2}, "mean_difference": -4.75, "mean_absolute_difference_as_percent_of_the_mean_size": 5.6, "mean_absolute_difference_in_changes_between_members_as_percent_of_their_mean_size": 48.5}, "ωB97M(2) against ωB97M-V": {"on_each_member's_sign": {"agree": 4, "disagree": 0}, "on_each_pair's_order": {"agree": 5, "disagree": 0, "too_close_to_tell": 1}, "mean_difference": 4.82, "mean_absolute_difference_as_percent_of_the_mean_size": 5.0, "mean_absolute_difference_in_changes_between_members_as_percent_of_their_mean_size": 11.7}, "CCSD(T) against ωB97M-V": {"on_each_member's_sign": {"agree": 4, "disagree": 0}, "on_each_pair's_order": {"agree": 5, "disagree": 0, "too_close_to_tell": 1}, "mean_difference": 2.67, "mean_absolute_difference_as_percent_of_the_mean_size": 2.8, "mean_absolute_difference_in_changes_between_members_as_percent_of_their_mean_size": 9.0}}}, {"quantity": "the length of the bond that breaks, in Å", "methods_and_checks": ["Relaxed in PBE0-D3(BJ), in the DFT code. On 33 measured gas-phase bond lengths, PBE0-D3(BJ) is off by a mean of 0.009 Å (0.5%), and passes the marks that were set beforehand."], "members": [{"member": "NbCl5(thf)", "PBE0-D3(BJ)": 2.244}, {"member": "TaCl5(thf)", "PBE0-D3(BJ)": 2.218}, {"member": "MoCl5(thf)", "PBE0-D3(BJ)": 2.163}, {"member": "WCl5(thf)", "PBE0-D3(BJ)": 2.141}]}]}